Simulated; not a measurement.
{"formula": "Sr2O(CN2)", "space_group": "R-3m", "property": "point defect", "of": {"defect": "Si on N's site"}, "method": {"name": "r²SCAN supercell at one k-point, searched from several starting structures in PBEsol, relaxed in VASP, given its energies by single points in our DFT code, corrected for its size, and set against HSE06's band edges", "program": "VASP 6.6.1 for the supercells' structures, with our DFT code for their energies, our DFT code for the band edges and the permittivity, and pydefect 0.10.1 for the correction", "known_error": "Twenty-four acceptors' levels were 0.26 eV from measured ones on average, and mostly too deep, and localised holes were up to 0.8 eV too deep; formation energies were 0.5 eV off for Schottky and Frenkel pairs, nearly all in halides, and a like calculation of neutral oxygen vacancies was 0.8 eV off. All those tests but the oxygen vacancies' had VASP's energies for the supercells, and not our DFT code's. The cells weren't relaxed again in our DFT code, which would usually change the energies only slightly."}, "notes": ["Charges from +3 to −1 were calculated, in a supercell of 48 atoms whose images lie 9.9 Å apart. There, at one mean-value k-point, away from Γ, VASP relaxed 16 defect structures with PBEsol, and then, with r²SCAN, the best at each charge that the defect held. A relaxation stops, often at its first step in the second functional, once it is predicted to gain under 4 meV more in the first or 8 meV in the second, and that gain is counted. One that runs out of steps may have up to 50 meV left. The size correction (after Kumagai and Oba) uses a static permittivity of 10.6 to 11.8 by axis.", "The remaining notes are on the crystal's structure and ground state.", "The gap in r²SCAN is typically 20 to 30% too narrow, by our tests."], "caution": "Some of these results are doubtful; see the notes after them.", "values": {"host_band_gap_eV": 4.91, "stable_charges": null, "transition_levels": [{"charges": "+3/+1", "above_valence_band_eV": null, "below_conduction_band_eV": null}, {"charges": "+1/0", "above_valence_band_eV": null, "below_conduction_band_eV": null}, {"charges": "0/-1", "above_valence_band_eV": 2.72, "below_conduction_band_eV": 2.19, "kind": "hole localised at the defect"}], "formation_energy_with_fermi_level_at_valence_band_top_eV": {"+3": null, "+2": 1.31, "+1": null, "0": 4.77, "-1": 7.49}, "formation_energy_with_fermi_level_in_mid_gap_eV": null, "growth_for_these_energies": {"favours_the_defect": "most", "chemical_potentials_from_elements_at_0_K_eV": {"Si": -1.67, "N": -1.76}, "in_equilibrium_with": ["the phases into which the crystal would decompose, in its place", "solid SrCN₂ from the Materials Project", "solid Sr₂C₃ from our own calculations", "solid SrC₆ from the Materials Project", "solid SrSiN₂ from the Materials Project"]}, "unpaired_electrons": {"+3": null, "0": 1, "-1": 0}}, "structure": {"cell": {"a": 3.806, "c": 24.217}, "sites": [["Sr", "6c", 0, 0, 0.2268], ["C", "3a", 0, 0, 0], ["O", "3b", 0, 0, 0.5], ["N", "6c", 0, 0, 0.0507]], "relaxed_in": "r²SCAN", "starting_structure": "a calculated one, made by putting other elements into a structure from the Materials Project or the Crystallography Open Database and relaxing it with the learned potential PET-OMat"}, "ground_state": {"method": "r²SCAN", "program": "our DFT code", "energy_above_hull_meV_per_atom": 27, "magnetic_order": "none"}, "notes_on_the_results": {"notes": ["Aligned by the mean electrostatic potential, HSE06's valence-band top lies 0.56 eV below r²SCAN's, and its conduction-band bottom 0.32 eV above r²SCAN's, whose gap is 4.03 eV with the supercell's settings. Unless it is said below, a deep level stays put while those edges move, so its depth changes by that edge's shift.", "The formation energies and levels are from single points in our DFT code with r²SCAN, at the same k-point, on the structures that VASP relaxed: the perfect cell's and the defect's at charges of +3, +2, +1, 0 and −1, and also as the trapped hole distorts it. The elements' energies are our DFT code's too, as the chemical potentials are. The structures, the spins, the orbitals that decide which states count and the relaxation that follows a capture are VASP's. So are r²SCAN's own gap and band edges above, and the energy by which the perfect crystal traps a carrier, which therefore compares only roughly with the energies here.", "The level (+1/0) isn't given: a further electron may well be held like the one before it, but this method can't show how deeply. At the level (0/−1) the hole is localised on and around one Si (one with 1 C and 5 Sr neighbours). Its energy is taken from the orbital that it empties, in the distorted cell with that orbital filled, since r²SCAN would spread it out, and moves with the valence-band top from r²SCAN to HSE06.", "At a charge of −1, it has 1 C at 1.69 Å, where N had 1 C at 1.23 Å, and lies 0.8 Å off the site, and one N atom has moved 1.2 Å away from the defect's site. At a charge of +3, it has 2 N at 1.79 Å and 1 C at 1.86 Å, where N had 1 C at 1.23 Å, and lies 1.6 Å off the site, and one C atom has moved 0.9 Å away from the defect's site. At a charge of 0 the defect has the localised hole. 41% of its orbital is on one Si, with 28% on one N and 7% on one C nearby. The Si's bond to C, of 1.69 Å, lengthens by 0.02 Å, and its 5 bonds to Sr, of 3.08 to 3.79 Å, change by between −0.04 and +0.23 Å.", "These energies put the crystal 27 meV per atom above its competing phases of other formulas, which is within the functional's error, so it is taken as level with them, which narrows the chemical potentials' range or fixes them.", "At a charge of 0 the defect can capture an electron from the conduction-band bottom, which frees 2.19 eV. Its luminescence isn't settled, since the defect has no clear centre, which the size correction needs for a change of charge with the atoms held, so these numbers are only for information. The atoms then move, by 3.2 amu^½ Å in mass-weighted distance, and give 0.67 eV to phonons, so the emission peaks at 1.52 eV. Of that relaxation, 0.35 eV is the correction for the cell's size, mostly for the ions' polarisation beyond it. The motion and its forces are only those within the cell. By the forces that set off that motion, the phonons' mean energy is 68 meV, and so the Huang–Rhys factor is 9.9. That makes the band 0.50 eV wide at half its height in the cold, and 0.54 eV at 300 K. The two states' parabolas cross 0.86 eV up, which is the classical barrier to capture without light. Any error in HSE06's gap passes into these energies. Stiff modes rule the phonons' mean energy, so the Huang–Rhys factor is a lower bound. In our tests in GaN, this method's emission peaks were 0.15 to 0.9 eV too low.", "At a charge of +3 and +1 at least one starting structure didn't settle, or rearranged the whole cell, and is left out.", "Where this defect's charge is +3, +2 or −1, an atom has left its site, or a carrier lies some way off, so the defect has no clear centre. The size correction's point charge is then put at whichever of several places, among the defect's parts, makes the correction largest. One point charge describes so extended a defect only roughly, so those energies and their levels are less sure.", "A state at a charge of +1 isn't counted, since this method can't put a further, loosely held hole on the same footing as the trapped first one.", "There is only a bound on the energy at a charge of +1, so the levels on either side aren't settled, and nor is the energy in mid-gap. By this method a hole also traps itself in the perfect crystal, by 0.50 eV, so no more than the rest of its depth binds it to the defect.", "These numbers aren't settled, and are only for information. With the Fermi level at the valence-band top, the formation energy came out at 5.97 eV or less at a charge of +1. A bound isn't a run's energy, but that of the next charge with a weakly bound carrier added.", "N₂ and O₂ are taken as no richer than at 1000 K and 1 bar, and all else is at 0 K. With the Fermi level near enough to the valence-band top its energy is below zero, so it would form until it had pushed the Fermi level back. The supercell's shape and volume were held, and the strain around this Si reaches its images, so the formation energies may be too high or too low.", "The size correction reaches 2.4 eV, so the energy at a charge of +3 is less sure. No charge more positive than +3 was calculated, though it may reach one, so a level may be missing, and the formation energy too high. Only the nearest neighbours are listed, so longer bonds may be left out. HSE06 often makes so wide a gap too narrow, by a few tenths of an eV or, in the widest, by over 2 eV, so levels may lie further from one edge or both than is given, and one just inside the true gap may be missed. The edges' error also passes into the formation energies of charged states, and of those with a shallow or localised carrier.", "With two or more holes, this defect may have a lower structure than the search found, since the atoms around it can then bond or move in more ways than were tried. So the values that this is likeliest to change aren't given, and the others are for the structures that were found."]}, "run_times": {"this_property": ["Our DFT code, r²SCAN single point (6 atoms, 100 k-points): 4 s on 4 vCPUs (AMD EPYC).", "Our DFT code, HSE06 single point with band energies (6 atoms, 50 k-points, bands at 2 k-points): 16 s on 16 vCPUs (AMD EPYC).", "Our DFT code, r²SCAN single point with band energies (6 atoms, 256 k-points, bands at 4 k-points): 6 s on 4 vCPUs (AMD EPYC).", "Our DFT code, r²SCAN DFPT Γ-point phonons, permittivity and Born charges with their ground state (6 atoms, 100 k-points, further k-points of its own for the field's response): 22 s on 4 vCPUs (AMD EPYC).", "pydefect, finite-size charge corrections, 25 runs: 2 to 4 s each on 4 vCPUs, summing to 57 s.", "Our DFT code, r²SCAN single point, 7 runs (48 atoms, 1 k-point): from 36 s to 78 s (spin-polarised) on 4 vCPUs (Intel Xeon), summing to 6.2 min.", "Our DFT code, r²SCAN single point with band energies (6 atoms, 256 k-points, bands at 18 k-points): 15 s on 4 vCPUs (Intel Xeon).", "Its runs, timed or not, include those on the perfect crystal, and any on an element, but not those behind its hull of competing phases."]}}